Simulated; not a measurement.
{"formula": "ScAuSi", "space_group": "P-6m2", "property": "shifts of the vibrations at Γ with pressure", "method": {"name": "harmonic modes at Γ, from force constants by perturbation theory in r²SCAN, in cells with 2% less and more volume, with the shape and atoms relaxed", "program": "The DFT code, with our own scripts for the modes and their slopes", "known_error": "In our only test on a metal, Sb, the slope was nearly twice the measured one, while in 14 insulators without moments, half of 62 measured slopes, all under 10 cm⁻¹ per GPa, were met within 0.4."}, "notes": ["A Grüneisen parameter is −d ln ν/d ln V, and a slope is that times the frequency over the bulk modulus, both at zero pressure and 0 K.", "In our tests, two codes' Grüneisen parameters differed by up to 0.15 for lines above 170 cm⁻¹, and mostly by up to 0.4 for those from 90 to 150, and none under 90 was compared. For a line near 90 cm⁻¹ that pressure softens fast, they were −5.9 and −4.4.", "In our tests on 20 non-magnetic metals in r²SCAN, 1.5 times the k-points along each axis changed the highest line's Grüneisen parameter by 3% or less in 18, and by 10 and 14% in the other two.", "The k-points can move a metal's low modes far: in our tests a denser mesh raised one by half in one metal, and made a large imaginary one real in another.", "The values leave out spin–orbit coupling."], "caution": "Some of these results are doubtful; see the notes after them.", "values": {"highest_mode_slope_cm-1_per_GPa": 4.8, "highest_mode_gruneisen_parameter": 1.8, "least_gruneisen_parameter_of_modes_from_50_cm-1": 1.48, "modes": [{"frequency_cm-1": 86, "symmetry": "E″", "allowed_in": "Raman", "gruneisen_parameter": 2.0, "slope_cm-1_per_GPa": 1.5, "kinetic_energy_and_motion": "Au 95%"}, {"frequency_cm-1": 111, "symmetry": "A1′", "allowed_in": "Raman", "gruneisen_parameter": 2.1, "slope_cm-1_per_GPa": 2.0, "kinetic_energy_and_motion": "Au 100%"}, {"frequency_cm-1": 141, "symmetry": "A2″", "allowed_in": "infrared", "gruneisen_parameter": 2.1, "slope_cm-1_per_GPa": 2.4, "kinetic_energy_and_motion": "Sc 60%, Au 26%"}, {"frequency_cm-1": 172, "symmetry": "E′", "allowed_in": "Raman and infrared", "gruneisen_parameter": 2.58, "slope_cm-1_per_GPa": 3.7, "kinetic_energy_and_motion": "Sc 79%"}, {"frequency_cm-1": 205, "symmetry": "A1′", "allowed_in": "Raman", "gruneisen_parameter": 2.15, "slope_cm-1_per_GPa": 3.7, "kinetic_energy_and_motion": "Si 100%"}, {"frequency_cm-1": 215, "symmetry": "E′", "allowed_in": "Raman and infrared", "gruneisen_parameter": 1.86, "slope_cm-1_per_GPa": 3.3, "kinetic_energy_and_motion": "Sc 91%"}, {"frequency_cm-1": 233, "symmetry": "A2″", "allowed_in": "infrared", "gruneisen_parameter": 1.48, "slope_cm-1_per_GPa": 2.9, "kinetic_energy_and_motion": "Si 69%, Sc 29%"}, {"frequency_cm-1": 276, "symmetry": "A2″", "allowed_in": "infrared", "gruneisen_parameter": 1.65, "slope_cm-1_per_GPa": 3.8, "kinetic_energy_and_motion": "Sc 94%"}, {"frequency_cm-1": 320, "symmetry": "E″", "allowed_in": "Raman", "gruneisen_parameter": 1.74, "slope_cm-1_per_GPa": 4.6, "kinetic_energy_and_motion": "Si 95%; stretches Au–Si"}, {"frequency_cm-1": 323, "symmetry": "E′", "allowed_in": "Raman and infrared", "gruneisen_parameter": 1.8, "slope_cm-1_per_GPa": 4.8, "kinetic_energy_and_motion": "Si 83%; stretches Au–Si"}], "bulk_modulus_GPa": 120, "percent_change_of_axes_for_1_percent_of_volume": {"a": 0.24, "c": 0.52}}, "structure": {"cell": {"a": 4.222, "c": 6.87}, "sites": [["Sc", "1a", 0, 0, 0], ["Sc", "1b", 0, 0, 0.5], ["Au", "2h", "1/3", "2/3", 0.2146], ["Si", "2i", "2/3", "1/3", 0.296]], "relaxed_in": "r²SCAN", "starting_structure": "a measured one from the Crystallography Open Database"}, "ground_state": {"method": "r²SCAN", "program": "dft", "energy_above_hull_meV_per_atom": 0, "magnetic_order": "none"}, "notes_on_the_results": {"notes": ["If it's really a metal, free electrons largely hide the infrared lines.", "A separate calculation of its harmonic spectrum, by frozen waves, found no imaginary mode at its own wavevectors.", "The remaining notes are on the crystal's structure and ground state.", "Spin–orbit coupling takes the ground state's density of states at the Fermi level from 0.12 to 0.15 per eV per atom."]}, "run_times": {"this_property": ["r²SCAN relaxation in a fixed cell, 5 runs (6 atoms, 1,008 k-points): from 6 s (2 steps) to 10 s (4 steps) on 16 vCPUs (AMD EPYC), summing to 43 s.", "r²SCAN DFPT Γ-point phonons with their ground state, 3 runs (6 atoms, 1,008 k-points): 2.9 to 3.1 min each on 16 vCPUs (AMD EPYC), summing to 9.1 min.", "Together these used 2.6 vCPU-hours."]}}